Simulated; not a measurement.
{"formula": "Cu2Co3PdSe8", "space_group": "R3m", "property": "relaxed structure and formation energy", "method": {"name": "r²SCAN", "program": "dft", "known_error": "On compounds other than oxides and halides in our tests, it missed measured formation enthalpies by 0.06 eV per atom and volumes by 1.6% on average. Its competing phases and elements may have used any of our builds. Put on one zero, their energies agreed within 0.13 meV per atom in nine of ten, but about one magnetic run in fifty ended in another state."}, "notes": ["A learned potential took the relaxation's first steps, and DFT finished it. No distortion of lower symmetry was looked for, except any that an order of spins or orbitals brings, so the crystal may be unstable against one.", "The hull is built from a list of measured and predicted phases of these elements, in the same method. Most of those were relaxed by a learned potential and then loosely by DFT, which in a few left the potential's cell as it was.", "In our tests the cohesive energies of 22 transition metals missed by 0.4 eV per atom on average, and a compound carries its elements' errors in proportion.", "The states at the Fermi level are averaged over about 0.1 eV.", "A label such as Cu1 counts that element's sites, in the structure's order.", "Our list of phases has no other structure of this formula, so none was compared."], "values": {"formation_energy_eV_per_atom": -0.291, "energy_above_hull_meV_per_atom": 57, "cohesive_energy_eV_per_atom": 3.6, "band_gap_eV": 0.0, "states_at_fermi_level_per_eV_per_atom": 0.52, "unenhanced_sommerfeld_coefficient_mJ_per_K2_per_mol_of_atoms": 1.22, "density_g_per_cm3": 6.74, "volume_Å3_per_atom": 18.33, "magnetic_order": "none", "dimensions_of_bonding": 3, "is_polar": true, "nearest_neighbours_Å": {"Co–Se": 2.36, "Cu–Se": 2.38, "Pd–Se": 2.43}, "neighbours": {"Cu1": "4 Se (3 at 2.38 and 1 at 2.41 Å) [CuSe₄ tetrahedron, angles 106 to 113°]", "Cu2": "6 Se at 2.48 Å [CuSe₆ octahedron, angles 80 to 99°]", "Co": "6 Se (2 at 2.36, 3 at 2.38 and 1 at 2.40 Å) [CoSe₆ octahedron, angles 83 to 96°]", "Pd": "4 Se (3 at 2.43 and 1 at 2.47 Å) [PdSe₄ tetrahedron, angles 106 to 113°]", "Se1": "3 Co at 2.40 Å and 1 Cu at 2.41 Å", "Se2": "3 Co at 2.38 Å and 1 Pd at 2.47 Å", "Se3": "2 Co at 2.36 Å, 1 Pd at 2.43 Å and 1 Cu at 2.48 Å", "Se4": "2 Co at 2.38 Å and 2 Cu at 2.38 and 2.48 Å"}, "shortest_distances_of_other_pairs_Å": {"Co–Co": 3.52, "Cu–Co": 3.59}, "lowest_mixture_of_other_formulas": [{"formula": "CuCo2Se4", "space_group": "Fd-3m", "share_of_atoms": 0.75, "formation_energy_eV_per_atom": -0.361, "structure_is_by_analogy": true}, {"formula": "PdSe2", "space_group": "Pbca", "share_of_atoms": 0.107, "formation_energy_eV_per_atom": -0.325, "structure_is_from": "the Materials Project"}, {"formula": "CuSe", "space_group": "P-3m1", "share_of_atoms": 0.071, "formation_energy_eV_per_atom": -0.203, "structure_is_from": "our own calculations"}, {"formula": "PdSe", "space_group": "P4_2/m", "share_of_atoms": 0.071, "formation_energy_eV_per_atom": -0.389, "structure_is_from": "the Materials Project"}], "energy_above_that_mixture_meV_per_atom": 57}, "structure": {"cell": {"a": 7.051, "c": 17.881}, "sites": [["Cu", "3a", 0, 0, 0], ["Cu", "3a", 0, 0, 0.372], ["Co", "9b", 0.1662, 0.8338, 0.2063], ["Pd", "3a", 0, 0, 0.7455], ["Se", "3a", 0, 0, 0.135], ["Se", "3a", 0, 0, 0.6076], ["Se", "9b", 0.1503, 0.8497, 0.465], ["Se", "9b", 0.1796, 0.8204, 0.9484]], "relaxed_in": "r²SCAN", "before_relaxation": {"source": "a calculated one from the Alexandria database", "space_group": "R3m", "cell": {"a": 7.107, "c": 18.013}, "sites": [["Cu", "3a", 0, 0, 0], ["Cu", "3a", 0, 0, 0.3722], ["Co", "9b", 0.166, 0.834, 0.2065], ["Pd", "3a", 0, 0, 0.7458], ["Se", "3a", 0, 0, 0.136], ["Se", "3a", 0, 0, 0.6072], ["Se", "9b", 0.1498, 0.8502, 0.4658], ["Se", "9b", 0.1804, 0.8196, 0.9482]]}}, "notes_on_the_results": {"notes": ["Through its 4 Se, Cu1 shares corners with 3 Cu (Cu–Se–Cu 116°) and 9 Co. Through its 6 Se, Cu2 shares edges with 6 Co, and corners with 3 Cu (Cu–Se–Cu 116°) and 3 Pd. Through its 6 Se, Co shares edges with 2 Cu and 4 Co, and corners with 3 Cu and 3 Pd. Through its 4 Se, Pd shares corners with 3 Cu and 9 Co.", "The formation energy is relative to fcc Cu, ferromagnetic fcc Co (lower in r²SCAN than its usual form), fcc Pd (ferromagnetic in r²SCAN, unlike the real metal; the moments lower that metal by about 10 meV per Pd atom) and trigonal Se.", "No lower state came from starting with parallel or opposed spins."]}, "run_times": {"relaxation_and_ground_state": ["The learned potential PET-OMat, first guess at the structure, which DFT may not use (14 atoms): 8 s on 4 vCPUs (AMD EPYC).", "r²SCAN single point, 9 runs (14 atoms): from 25 s (5×5×5 k-mesh, light settings) to 1.7 min (7×7×7 k-mesh) on 4 vCPUs (Intel Xeon), summing to 8.6 min.", "r²SCAN single point, 9 runs (spin-polarised, light settings): from 13 s (14 atoms, 5×5×5 k-mesh) to 1.9 min (28 atoms, 64 k-points) on 16 vCPUs, summing to 7.0 min.", "r²SCAN relaxation (14 atoms, 196 k-points, 5 steps): 11 s on 16 vCPUs (AMD EPYC).", "r²SCAN single point with band energies (14 atoms, 6×6×6 k-mesh, bands at 111 k-points): 17 s on 16 vCPUs (AMD EPYC).", "Together these used 2.6 vCPU-hours."]}}